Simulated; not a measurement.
{"formula": "C5H11Cl2O3V", "space_group": "P-1", "property": "spin–orbit splittings at the band edges", "method": {"name": "r²SCAN with spin–orbit coupling", "program": "dft", "known_error": "In our tests on 11 semiconductors with no atom heavier than tellurium, r²SCAN's split-off energies were typically 5% under the measured ones (in Carrier and Wei, arXiv:cond-mat/0403409), while its gaps are usually too narrow, and its spin splittings have had only one test against measurement (Sakano et al., arXiv:1205.3005)."}, "notes": ["The bands, and so the gap, were made self-consistent with spin–orbit coupling, with no atom moved.", "The crystal has an inversion, which with time reversal keeps every level twofold, so no band's spins are split.", "Coordinates of k are in the reciprocal axes of the conventional cell.", "The remaining notes are on the crystal's structure and ground state.", "In a crystal of molecules, the gap in r²SCAN+rVV10 was typically 35 to 45% narrower than by G₀W₀ in our tests."], "values": {"r²SCAN_gap_without_the_coupling_eV": 2.19, "r²SCAN_gap_with_the_coupling_eV": 2.19, "valence_top_at": "Γ", "conduction_bottom_at": "zone-boundary point k = (0.5, −0.5, 0.5)", "valence_spin_splitting_meV": 0, "valence_spin_splitting_coefficient_α_eV_Å": 0, "conduction_spin_splitting_meV": 0, "conduction_spin_splitting_coefficient_α_eV_Å": 0}, "structure": {"cell": {"a": 7.136, "b": 7.189, "c": 9.265, "alpha": 102.52, "beta": 96.58, "gamma": 109.13}, "sites": [["V", "2i", 0.1065, 0.2598, 0.1441], ["H", "2i", 0.1145, 0.7217, 0.4931], ["H", "2i", 0.1124, 0.0444, 0.6607], ["H", "2i", 0.145, 0.4726, 0.6789], ["H", "2i", 0.2559, 0.9433, 0.444], ["H", "2i", 0.2489, 0.4724, 0.8635], ["H", "2i", 0.3826, 0.8176, 0.539], ["H", "2i", 0.3931, 0.8409, 0.9457], ["H", "2i", 0.437, 0.7852, 0.7591], ["H", "2i", 0.4238, 0.267, 0.8547], ["H", "2i", 0.4562, 0.2828, 0.6706], ["H", "2i", 0.4337, 0.8609, 0.2414], ["C", "2i", 0.1816, 0.5535, 0.7993], ["C", "2i", 0.2493, 0.8606, 0.5303], ["C", "2i", 0.2416, 0.9963, 0.6776], ["C", "2i", 0.3204, 0.7739, 0.8267], ["C", "2i", 0.4333, 0.1818, 0.7449], ["O", "2i", 0.0038, 0.4528, 0.1564], ["O", "2i", 0.1915, 0.8796, 0.7881], ["O", "2i", 0.3019, 0.3528, 0.0808], ["Cl", "2i", 0.1041, 0.9157, 0.1103], ["Cl", "2i", 0.2519, 0.3232, 0.3868]], "relaxed_in": "r²SCAN+rVV10", "starting_structure": "a measured one from the Crystallography Open Database"}, "ground_state": {"method": "r²SCAN+rVV10", "program": "dft", "energy_above_hull_meV_per_atom": 148, "magnetic_order": "none"}, "notes_on_the_results": {"notes": ["Without the coupling, neither edge is a threefold level that lies clear of the other bands, so no split-off energy is given.", "The remaining notes are on the crystal's structure and ground state.", "Its volume ends 6% smaller than in the measured structure from which it began. The calculation leaves out thermal and zero-point expansion."]}, "run_times": {"this_property": ["r²SCAN single point, 2 runs (44 atoms): 6 s (24 k-points) and 19 s (100 k-points) on 16 vCPUs (AMD EPYC).", "r²SCAN single point with band energies, 2 runs (44 atoms, 24 k-points): 10 s (bands at 30 k-points) and 19 s (bands at 91 k-points) on 16 vCPUs (AMD EPYC).", "r²SCAN+SOC single point with band energies (44 atoms, 24 k-points, with a search for the band edges over many further k-points): 20 s on 16 vCPUs (AMD EPYC).", "Together these used 20 vCPU-minutes."]}}